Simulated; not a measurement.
{"formula": "Ca2RhAl3", "space_group": "P6_3/mmc", "property": "plasma frequency and Fermi velocity", "method": {"name": "r²SCAN", "program": "The DFT code and BoltzTraP2 26.3.1", "known_error": "In our tests on 28 metals, its plasma frequencies missed the measured ones by 13% in the median and were mostly too high, most of all in the magnets Fe and FeSn, at 1.7 and 2.6 times the measured."}, "notes": ["BoltzTraP2 interpolated the bands from 8976 irreducible k-points. The sums over the Fermi surface are at 300 K, without spin–orbit coupling. The plasma frequency is Drude's, unscreened. All electrons are taken to have one mean free path λ, which isn't calculated. Correlations that make electrons heavier are left out."], "caution": "Some of these results are doubtful; see the notes after them.", "values": {"plasma_frequency_eV": 3.65, "rms_fermi_velocity_1e5_m_per_s": 4.54, "resistivity_times_mean_free_path_1e-16_ohm_m2": 17.7, "lowest_plasma_frequency_eV": 3.06, "highest_plasma_frequency_eV": 3.91, "resistivity_times_mean_free_path_along_best_axis_1e-16_ohm_m2": 15.5, "resistivity_times_mean_free_path_along_worst_axis_1e-16_ohm_m2": 24.7}, "structure": {"cell": {"a": 5.568, "c": 8.801}, "sites": [["Ca", "4f", "1/3", "2/3", 0.0551], ["Rh", "2a", 0, 0, 0], ["Al", "6h", 0.8402, 0.6804, 0.25]], "relaxed_in": "r²SCAN", "starting_structure": "a calculated one from the Open Quantum Materials Database"}, "ground_state": {"method": "r²SCAN", "program": "dft", "energy_above_hull_meV_per_atom": 1, "magnetic_order": "none"}, "notes_on_the_results": {"notes": ["The plasma frequency is 3.91 eV in the ab plane and 3.06 along c, with a root mean square of 3.65. On their own k-mesh, these sums have 0.49 states per eV and atom at the Fermi level.", "The resistivity times λ is 15.5 × 10⁻¹⁶ Ω m² in the ab plane and 24.7 along c, with a harmonic mean of 17.7.", "These figures aren't quite converged: between the two densest k-meshes that were used, the lowest, the middle and the highest plasma frequency differ by 0.34, 0.00 and 0.00 eV, and their root mean square by 3%."]}, "run_times": {"this_property": ["r²SCAN single point with band energies (12 atoms, 245 k-points, bands at 48 k-points): 11 s on 4 vCPUs (AMD EPYC).", "r²SCAN single point with band energies, 17 runs (12 atoms, 245 k-points): from 6 s (bands at 95 k-points) to 56 s (bands at 1,795 k-points) on 16 vCPUs (AMD EPYC), summing to 6.9 min.", "BoltzTraP2, band interpolation and Boltzmann transport, 5 runs (12 atoms, 6 bands): from 6 s (48 irreducible k-points) to 14 s (1,188 irreducible k-points) on 4 vCPUs (Intel Xeon), summing to 38 s.", "BoltzTraP2, band interpolation and Boltzmann transport, 2 runs (12 atoms, 6 bands): 1.8 min (3,328 irreducible k-points) and 8.2 min (8,976 irreducible k-points) on 32 vCPUs (AMD EPYC).", "Together these used 7.2 vCPU-hours."]}}